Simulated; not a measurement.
{"formula": "Ca3Pd7Zn2", "space_group": "R-3m", "property": "electron–phonon coupling and superconductivity", "method": {"name": "Harmonic phonons and their coupling to the electrons by linear response in r²SCAN, without spin–orbit coupling, and then the isotropic Eliashberg equations, with an assumed μ* of 0.13, the conventional value (arXiv:cond-mat/9604124), which we take at the phonons' root mean square energy", "program": "dft", "known_error": "In our tests on 39 superconductors it gave 0.3 to 5.5 times the measured transition temperature, and typically 1.3 times, on 20 its λ was typically 1.5 times the value inferred from experiment, and a few metals that hardly superconduct, or don't, got transitions of up to 12 K."}, "notes": ["The mesh of phonons stands for a supercell 15 Å wide. The electrons' smearing of 0.4 eV, with which the phonons were calculated, can hide a weak charge-density wave. For the sums over the Fermi surface, the phonons and their coupling were interpolated onto a much denser mesh.", "With an eighth of the points on the mesh for the Fermi surface, λ comes out within 1%. The full mesh's density of states is within 3% of the converged one. The phonons' own mesh wasn't refined. At q = (0, 0, 1.5) and q = (0.5, 0, 0.5) in the reciprocal axes of the cell that is given, where a distortion would double the primitive cell, the phonons are merely interpolated, so an instability there could be missed.", "A transition temperature of zero means that none was found down to 0.1 K."], "caution": "Some of these results are doubtful; see the notes after them.", "structure": {"cell": {"a": 5.491, "c": 25.113}, "sites": [["Ca", "3a", 0, 0, 0], ["Ca", "6c", 0, 0, 0.1403], ["Pd", "3b", 0, 0, 0.5], ["Pd", "18h", 0.1658, 0.8342, 0.254], ["Zn", "6c", 0, 0, 0.3335]], "relaxed_in": "r²SCAN", "starting_structure": "a guess, made by putting other elements into another crystal's structure, and relaxing or resizing it with learned potentials"}, "values": {"electron_phonon_coupling_lambda": 0.17, "lambda_by_the_element_that_moves": {"Ca": 0.04, "Pd": 0.11, "Zn": 0.02}, "three_lowest_branches_share_of_lambda_percent": 19, "most_strongly_coupled_share_of_the_zone_that_gives_half_of_lambda_percent": 47, "superconducting_temperature_K": 0.0, "superconducting_temperature_at_other_mu_star_K": {"0.10": 0, "0.16": 0}, "superconducting_temperature_anisotropic_K": 0.0, "sommerfeld_coefficient_with_phonon_enhancement_mJ_per_K2_per_mol_of_formula_units": 11, "states_of_both_spins_at_fermi_level_per_eV_per_atom": 0.33, "plasma_energy_eV": 3.4, "root_mean_square_fermi_speed_1e6_m_per_s": 0.5, "coupling_weighted_logarithmic_mean_phonon_energy_meV": 12, "coupling_weighted_root_mean_square_phonon_energy_meV": 15, "lambda_times_mean_square_phonon_energy_meV2": 39, "phonon_energy_below_which_half_of_lambda_lies_meV": 12, "highest_phonon_energy_meV": 34}, "ground_state": {"method": "r²SCAN", "program": "dft", "energy_above_hull_meV_per_atom": 0, "magnetic_order": "none"}, "notes_on_the_results": {"notes": ["The density of states is averaged over much less than 0.1 eV, and a mean over that range differs from it."]}, "run_times": {"this_property": ["r²SCAN single point, 2 runs (12 atoms): 9 s (49 k-points) and 36 s (500 k-points) on 4 vCPUs (Intel Xeon).", "r²SCAN relaxation (12 atoms, 196 k-points, 4 steps): 8 s on 16 vCPUs (Intel Xeon).", "r²SCAN DFPT electron–phonon coupling with its ground state, Boltzmann resistivity and Eliashberg equations (12 atoms, 128 k-points, 16-point q-mesh, 3,456-point fine k- and q-mesh): 28 min on 60 vCPUs (Intel Xeon).", "Together these used 28 vCPU-hours."]}}